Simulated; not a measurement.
{"defect": "a dangling bond on Si, backed by two Ge and one Si", "passivant": "Cl", "place": "0.6 Å into the Si₀.₇₅Ge₀.₂₅ from interface 4, the lower (001) face of Si₀.₇₅Ge₀.₂₅ under SiO₂", "stack": "HfO₂/SiO₂ on Si₀.₇₅Ge₀.₂₅(001)", "series": ["one dangling bond's passivants (at H116, a dangling bond on Si, backed by two Ge and one Si) in a stack of HfO₂/SiO₂ on Si₀.₇₅Ge₀.₂₅(001), by the passivant", "Cl on the dangling bonds in a stack of HfO₂/SiO₂ on Si₀.₇₅Ge₀.₂₅(001)"], "model": "The clean cell has 289 atoms and is 10.9 × 10.9 Å in the plane. It repeats 16 Å of Si₀.₇₅Ge₀.₂₅, 6 Å of amorphous SiO₂, 10 Å of amorphous HfO₂ and 6 Å of amorphous SiO₂, with no vacuum. The cell is a periodic stack of 16 Å of Si₀.₇₅Ge₀.₂₅(001), at Si's r²SCAN lattice in the plane, and 10 Å of amorphous HfO₂, of about 9.5 g/cm³, with 6 Å of amorphous SiO₂ between them on each side. The alloy is ordered, and its outermost plane on each face is all Si. The channel's two faces have 24 Si–O and 4 Si–H bonds, and 2 Si–Si between their own atoms. The film has just enough oxygen to close every shell. The learned potentials NEP89 and PET-MAD melted the film and cooled it over about 160 ps, with restraints that kept the faces' chosen bonds, the layers and a small dipole, and kept it from crystallising. It was chosen from several such quenches for a clean gap and a weak field in the channel, in r²SCAN, as HfO₂/SiO₂ on Si(001), whose elements were then changed. r²SCAN made and undid 12 defects in it, to let it settle, and relaxed its atoms and its period. A real interface has many local structures, and this is only one model.", "method": "Plane-wave PAW DFT in our DFT code, with waves that fade out about a cutoff of 510 eV and end at 561, the one k-point (¼, ¼, ¼) and 0.01 eV of Gaussian smearing. The meta-GGA r²SCAN and the screened hybrid HSE06 each relaxed all the atoms, at a fixed lattice. The learned potential PET-MAD, which knows no charge, relaxed 11 starts of the bare defect and 40 with the passivant, and proposed their forms. Rough neutral single points, and then the relaxed states' orbitals, suggested which charges could be stable with the Fermi level between about -1.6 and 2.5 eV on HSE06's scale below. No charge past ±4 was tried, nor past ±2 in a cell that differs from the clean one only by an O atom or an added H. r²SCAN relaxed the likeliest forms, and any that were built by rule, with the charge +1, 0 or −1 when bare and 0 with the passivant. In each charge that the passivated one held, it also relaxed any new form among the lowest two that another learned potential found from those forms and 32 or more distortions. For the passivated defect that search had two rounds, whose starts and forms are counted together, repeats included. The second had more and other distortions, and handed up to twice as many forms to r²SCAN. HSE06 relaxed the lowest of them, and further starts. Each charge's lowest state was then solved again with a free spin and a search for lower electronic states. A charge counts only if it stays at the defect, and its periodic images are removed by this study's own solution of Komsa and Pasquarello's model for layered dielectrics. The single points are only of the charges that HSE06 holds. So small a cell can't show a shallow level. A layer's band edges are calculated apart, in the same functional on a k-mesh, and lined up by the potential at its inner atoms. They are the bulk material's, and lack a thin layer's confinement, though a monolayer's are those of the lone sheet. A crystal's have r²SCAN's shift from spin–orbit coupling, which nothing else has, and a glass's lie in the tails of its bands. No energy has vibrations or temperature.", "known_errors": "Against 10 measured activation energies of H₂'s reaction with dangling bonds and of the H's loss, with zero-point terms, HSE06 was 0.35 eV off on average (16% of their size). That missed our marks, but beat predicting no change between like cases. The others' mean misses were: HISS 0.36 eV (17%), r²SCAN 0.39 eV (18%). At the Si and Ge of a channel, its barriers counted from H₂ in the gas were on average 0.33 eV too low (21%), and its energies to free an H atom 0.48 eV too high (18%). Some of the measured barriers count from H₂ dissolved in the oxide, which could move that first error by 0.1 eV (6%) either way. Those are all in Si, SiGe, SiC or SiO₂, and no other material's, passivant's or step's energy was checked. r²SCAN's anharmonic X–H stretches were on average 2.6% from 12 measured ones, some of them on free surfaces. That failed our check, as it did no better between like cases than predicting no change. Against 10 measured levels of dangling bonds at Si and SiC under SiO₂, HSE06 was 0.58 eV off on average (28% of the gap). That failed our check, as it did no better between like cases than predicting no change. On Si its +1/0 levels were on average 0.31 eV too low (28%), and its 0/−1 levels 0.13 eV too high (12%). On SiC those of a C adatom over a second-layer C, which may not be the measured centre, were 2.01 eV too high (62%). Against 46 measured levels of main-group defects in bulk crystals, placed in the middle of such stacks' channels, HSE06 gave a value for 43, and was 0.13 eV off on average (7% of the gap). That missed our marks, but beat predicting no change between like cases. Against 24 measured levels of transition metals placed likewise, HSE06 was 0.18 eV off on average (13% of the gap). That passed our check. Against 9 measured levels in insulators, which are less surely assigned, HSE06 gave a value for 7, and was 0.54 eV off on average (8% of the insulator's calculated gap), mostly too low. That missed our marks, but beat predicting no change between like cases. Against 36 measured valence offsets at insulators, HSE06 was 0.73 eV off on average (36% of their size), mostly too low. That missed our marks, but beat predicting no change between like cases. HSE06's isotropic hyperfine couplings were a median of 22% from 9 measured ones. That missed our marks, but beat predicting no change between like cases. This stack's HSE06 barrier for holes from amorphous HfO₂ into amorphous SiO₂, as a mean over its interfaces, is 0.54 eV (53%) under the median of 2 laboratories' measurements. A 4×4 k-mesh moved r²SCAN's formation energies of seven defects by up to 0.03 eV (about 1%) in a stack on Si that is 12 Å wide, and a Si vacancy's by 0.18 eV (about 5%) in one of 11 Å. The search for forms had one round unless the method says two, and it can miss a lower one, above all in a glass. After one round, a harder search put some charge over 0.1 eV lower in r²SCAN in 18 of 70 random defects, by 0.55 eV on average (19% of those formation energies) and up to 1.3. After two, a third round did so in 8 of 50 others, by 0.47 eV on average (23% of those formation energies) and up to 1.0. A state with fewer than two unpaired electrons had our DFT code's light search for lower electronic states, and its standard one lowered none of 180 such states. In 139 defects, VASP's r²SCAN levels on the same structures differed by 0.02 eV on average (0.8% of the first layer's HSE06 gap). In 73 cases drawn at random, a wider search from another seed found a passivated form over 0.1 eV lower in r²SCAN for 21, by up to 3.44 eV (74% of its binding energy). In 69 cases, VASP's r²SCAN binding energy on the same structures differed by 0.03 eV on average (0.5%).", "notes": ["The stack was built round an H atom at this site, so a larger passivant may have less room than one that was there as the insulator grew.", "In each charge the search preferred forms in which the passivant stays as a cap on that atom. One with other bonds can be lower.", "Bare: At a level outside the gap of Si₀.₇₅Ge₀.₂₅, one of the two charges would in time give its carrier to those bands. It stays at the defect here, since this thin cell's gap is wider or its own atoms hold it.", "With the passivant: No other charge was run, as no form had an orbital at the defect that could take one in that range. This cell can't show a shallow level."], "conventions": "Edges, levels and orbitals count from each functional's own valence edge of Si₀.₇₅Ge₀.₂₅, where that layer comes nearest to the bare defect. A built-in field makes that edge vary with depth, which moves any energy that changes the charge. A binding energy is what it takes to remove the passivant, and a reaction energy is negative where passivation gives energy off. An energy at an edge or at mid-gap has the Fermi level there in Si₀.₇₅Ge₀.₂₅, and each defect in its lowest held charge. Atoms keep their numbers in the clean stack, added ones follow those, and z runs across the layers. Each near atom is at its periodic image nearest the defect, so a bond may cross the cell's edge. An IAO charge is an atom's charge in our DFT code's intrinsic atomic orbitals.", "band_edges_eV": {"HSE06": {"Si₀.₇₅Ge₀.₂₅": {"valence": 0.0, "conduction": 0.91}, "amorphous HfO₂": {"valence": -3.5, "conduction": 2.05}, "amorphous SiO₂": {"valence": -4.07, "conduction": 3.4}}, "HISS": {"Si₀.₇₅Ge₀.₂₅": {"valence": 0.0, "conduction": 1.17}, "amorphous HfO₂": {"valence": -3.94, "conduction": 2.42}, "amorphous SiO₂": {"valence": -4.61, "conduction": 3.93}}, "TASK": {"Si₀.₇₅Ge₀.₂₅": {"valence": 0.0, "conduction": 0.84}, "amorphous HfO₂": {"valence": -3.25, "conduction": 2.07}, "amorphous SiO₂": {"valence": -3.86, "conduction": 4.64}}, "r²SCAN": {"Si₀.₇₅Ge₀.₂₅": {"valence": 0.0, "conduction": 0.57}, "amorphous HfO₂": {"valence": -2.99, "conduction": 1.46}, "amorphous SiO₂": {"valence": -3.46, "conduction": 2.9}}, "G₀W₀ from HSE06, in the bulk crystal, on HSE06's scale, with no like correction to the defect's levels": {"known_error": "G₀W₀'s edges aren't shown to be better than the hybrids'. It has no vertex terms or vibrations, its gap of Si is 1.41 eV, or 26% over the 1.12 measured at room temperature, and a start from r²SCAN made seven crystals' gaps 6 to 15% narrower.", "Si₀.₇₅Ge₀.₂₅": {"valence": -0.55, "conduction": 0.63}}}, "binding_energy_eV": {"against a free Cl atom": {"with both in charge 0": {"HSE06": 3.03, "HISS": 3.09, "r²SCAN": 3.23}, "at the valence edge": {"HSE06": 3.03, "HISS": 3.09, "r²SCAN": 3.23}, "at mid-gap": {"HSE06": 3.03, "HISS": 3.09, "r²SCAN": 3.22}, "at the conduction edge": {"HSE06": 2.61, "HISS": 2.72, "r²SCAN": 2.94}}}, "reaction_energy_at_mid-gap_eV": {"exchanging atoms with Cl₂ molecules": {"HSE06": -1.73, "HISS": -1.88, "r²SCAN": -1.93}, "from HCl, giving off 1/2 H₂": {"HSE06": -0.75, "HISS": -0.86, "r²SCAN": -0.96}}, "effect on the gap of Si₀.₇₅Ge₀.₂₅": {"bare, it has a deep level in the gap; with the passivant, it is neutral across the gap": ["HSE06", "HISS", "r²SCAN"]}, "lowest_held_charges_as_the_Fermi_level_rises_through_that_gap": {"bare": {"HSE06": ["0", "−1"], "HISS": ["0", "−1"], "TASK": ["0", "−1"], "r²SCAN": ["0", "−1"]}, "passivated": {"HSE06": ["0"], "HISS": ["0"], "r²SCAN": ["0"]}}, "charge_transition_levels_eV": {"bare": {"+1/0": {"HSE06": -0.3, "HISS": -0.25, "TASK": -0.45}, "0/−1": {"HSE06": 0.49, "HISS": 0.81, "TASK": 0.43, "r²SCAN": 0.28}}, "passivated": "No deep level was found."}, "agreement_of_the_functionals": {"spread_of_the_binding_energy_at_mid-gap": "0.19 eV, or 6% of HSE06's binding energy", "all_give_the_reaction_with_the_elements_one_sign": true, "all_give_one_effect_on_the_gap": true}, "bare_at_mid-gap_in_HSE06": [{"charge": "0", "net_spin_moment_mu_B": 1, "atoms": [{"atom": "Si6", "bonds_angstrom": {"Ge16": 2.363, "Ge9": 2.365, "Si5": 2.393}, "bond_angles_degrees": [103.6, 106.4, 109.9], "iao_charge": -0.01, "iao_charge_in_the_clean_stack": 0.11}], "largest_move_of_a_host_atom_angstrom": {"within 5 Å": 0.12, "beyond": 0.08}, "hirshfeld_spins": {"Si6": 0.55}, "hyperfine_couplings_MHz": [{"atom": "Si6", "isotope": "Si-29", "isotropic": -297.1, "principal_values": [-434.2, -229.7, -227.4]}, {"atom": "Si21", "isotope": "Si-29", "isotropic": -46.2, "principal_values": [-53.0, -43.4, -42.1]}, {"atom": "Si22", "isotope": "Si-29", "isotropic": -39.2, "principal_values": [-46.0, -36.2, -35.3]}, {"atom": "Si5", "isotope": "Si-29", "isotropic": -11.0, "principal_values": [-23.6, -5.5, -3.7]}], "localised_orbitals": [{"eV": -0.62, "spin": "up", "filling": 1.0, "share_on_the_near_atoms": 0.65, "largest_shares": {"Si6": 0.32, "Ge16": 0.05, "Si21": 0.05}}, {"eV": 0.89, "spin": "down", "filling": 0.0, "share_on_the_near_atoms": 0.74, "largest_shares": {"Si6": 0.39, "Si5": 0.07}}], "included_correction_for_periodic_images_eV": 0.0}], "passivated_in_HSE06": [{"charge": "0", "net_spin_moment_mu_B": 0, "atoms": [{"atom": "Cl290", "bonds_angstrom": {"Si6": 2.082}, "iao_charge": -0.26}, {"atom": "Si6", "bonds_angstrom": {"Cl290": 2.082, "Ge16": 2.336, "Ge9": 2.338, "Si5": 2.457}, "bond_angles_degrees": [97.0, 99.0, 105.2, 108.9, 111.2, 134.4], "iao_charge": 0.29, "iao_charge_in_the_clean_stack": 0.11}], "new_bonds_angstrom": {"Si6–Cl290": 2.08}, "largest_move_of_a_host_atom_angstrom": {"within 5 Å": 0.21, "beyond": 0.07}, "included_correction_for_periodic_images_eV": 0.0, "near_atoms_angstrom": {"Si6": [-0.58, -0.54, 0.68], "Cl290": [0.58, 0.54, -0.68], "Ge9": [1.19, -1.49, 1.87], "Ge16": [-1.53, 1.24, 1.85], "Si5": [-2.24, -2.33, 0.46], "O276": [0.64, -1.01, -3.09], "O213": [-1.23, 1.09, -2.9], "O111": [1.88, -2.53, -1.13], "Si131": [-0.87, -0.4, -3.39], "Si243": [1.99, -1.88, -2.61], "O113": [3.01, 2.14, -1.16], "O180": [1.05, 3.22, -2.3], "O115": [-2.7, -2.98, -0.97], "Si3": [3.13, 2.91, 0.27], "Si21": [-2.91, -0.11, 3.18], "Si22": [-0.03, -2.94, 3.22], "Si203": [2.55, 2.69, -2.61], "Si13": [-4.1, -1.4, 1.6], "O157": [2.51, 1.43, -3.62]}}], "run_times": ["r²SCAN relaxation in our DFT code, 9 runs (288 to 289 atoms): 196 to 872 s each on 16 vCPUs (AMD EPYC, Intel Xeon).", "search of the defect's forms with the learned potential PET-MAD, 3 runs (288 to 289 atoms): 180 to 264 s each on 16 vCPUs (AMD EPYC, Intel Xeon).", "r²SCAN single point with a search for lower states in our DFT code, 7 runs (288 to 289 atoms): 196 to 568 s each on 32 vCPUs (AMD EPYC, AMD EPYC 9755).", "r²SCAN rough single points on the proposed forms in our DFT code, 3 runs (288 to 289 atoms): 126 to 311 s each on 16 vCPUs (AMD EPYC, Intel Xeon, Intel Xeon 6975P-C).", "r²SCAN relaxation in our DFT code, 3 runs (288 atoms): 170 to 208 s each on 32 vCPUs (AMD EPYC).", "HSE06 relaxation in our DFT code, 2 runs (289 atoms): 642 to 855 s each on 32 vCPUs (AMD EPYC, Intel Xeon).", "HSE06 single point with a search for lower states in our DFT code, 4 runs (288 to 289 atoms): 74 to 87 s each on one H200.", "HSE06 relaxation in our DFT code, 2 runs (288 atoms): 27 to 47 s each on one H200.", "HSE06 relaxation in our DFT code (288 atoms): 37 s on one H100.", "HISS single point with a search for lower states in our DFT code, 3 runs (288 atoms): 84 to 104 s each on one H200.", "HISS single point with a search for lower states in our DFT code, 2 runs (289 atoms): 100 to 105 s each on one H100.", "TASK single point with a search for lower states in our DFT code, 4 runs (288 to 289 atoms): 206 to 634 s each on 32 vCPUs (AMD EPYC).", "relaxations with a learned potential, and not DFT, 2 runs (289 atoms): 6 to 9 s each on one shared H100.", "HSE06 single point with a search for lower states in our DFT code (289 atoms): 88 s on one H100."]}